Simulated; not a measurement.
{"formula": "SrMgNiF6", "space_group": "P-31c", "property": "orbital make-up of the electronic states", "method": {"name": "r²SCAN+U (U = 2.4 eV on Ni), with Löwdin's projections of the states", "program": "our DFT code", "known_error": "In our tests on eleven compounds of Cr to Ni, VASP's U, which acts on other orbitals than our DFT code's, gave the d states 1 to 9 points more of the valence edge, in one made the lowest empty state another band's, and moved the d states' centre up by up to 0.4 eV and the anion's p down by up to 0.6 in the five where those were compared, while another choice of orbitals often changes a share by 10 to 60% of itself."}, "notes": ["Our DFT code projects the states on free atoms' orbitals, made orthogonal by Löwdin's method, and our own script averages over energy, so counts and shares are approximate.", "A shell's centre is the mean energy of the middle 80% of its filled states, over all its element's atoms, and its marks are the means around their 10% and 90% points. Its count includes its share of the bonds, so a formally empty shell has one too.", "What a shell has below the lowest energy that is counted, as in the 2s bands of N, O and F, is left out, so its count can be short.", "Energies are from the valence-band top, and states are counted down to −12 eV. A shell may have gaps between its marks, so its centre is a mean and needn't be a level. Weight in a distant band can pull a mark far out, and the centre too.", "The U lowers the filled states of the shell that it acts on and raises the empty ones, so these figures depend on its size.", "The shares of the highest filled and the lowest empty state are means over any states that are degenerate with them. Those within 0.3 eV can differ, since a flatter band nearby can outweigh that state.", "The rest of the states lies in shells that aren't named, such as most elements' outer s, or in no orbital, as between the atoms. Most metals' empty p shells aren't projected on, so their neighbours' counts and shares take in part of that weight.", "The empty d shell of Sr is projected on for the shares, and not for the counts.", "The d shell of Sr is wide enough to take in part of the neighbours' states, so its weight in the filled states can be too high.", "The remaining notes are on the crystal's structure and ground state.", "In our tests on five chlorides and bromides, the gap in r²SCAN with a U was up to 1.5 eV too narrow. We have tested no fluoride, whose gap may be several eV too narrow.", "r²SCAN+U can choose the wrong magnetic order, or give one to a crystal that really has none."], "caution": "The crystal's structure or ground state is in some doubt; see the notes after the results.", "structure": {"cell": {"a": 5.235, "c": 10.438}, "sites": [["Sr", "2b", 0, 0, 0], ["Mg", "2c", "1/3", "2/3", 0.25], ["Ni", "2d", "2/3", "1/3", 0.25], ["F", "12i", 0.0034, 0.3673, 0.1447]], "relaxed_in": "r²SCAN+U (U = 2.4 eV on Ni)", "starting_structure": "a calculated one from the Alexandria database"}, "values": {"filled_shells": {"Ni 3d": {"electrons_per_atom": 8.1, "centre_eV": -1.33, "lower_mark_eV": -4.4, "upper_mark_eV": 0.0}, "F 2p": {"electrons_per_atom": 5.8, "centre_eV": -2.63, "lower_mark_eV": -4.1, "upper_mark_eV": -1.3}}, "shares_within_0.3_eV_of_the_valence_band_top_percent": {"Ni 3d": 67, "F 2p": 31, "the rest": 1}, "shares_within_0.3_eV_of_the_conduction_band_bottom_percent": {"Ni 3d": 89, "F 2p": 8, "Sr 4d": 1, "the rest": 2}, "shares_of_the_highest_filled_state_percent": {"Ni 3d": 77, "F 2p": 22}, "shares_of_the_lowest_empty_state_percent": {"Ni 3d": 88, "F 2p": 7, "Sr 4d": 2, "the rest": 3}, "other_spins_edge_below_the_valence_band_top_eV": 0.12, "other_spins_edge_above_the_conduction_band_bottom_eV": 0.55, "top_and_bottom_have_opposite_spins": false}, "ground_state": {"method": "r²SCAN+U", "program": "our DFT code", "energy_above_hull_meV_per_atom": 18, "magnetic_order": "ferromagnetic", "kind_of_order_is_decided_in_this_method": false}, "notes_on_the_results": {"notes": ["The remaining notes are on the crystal's structure and ground state.", "The magnetic order is undecided, since the lowest states are too close to rank with confidence."]}, "run_times": {"this_property": ["Our DFT code, r²SCAN+U single point with density of states, 2 runs (18 atoms, 108 k-points, 864-point k-mesh for the density of states, spin-polarised): 34 to 35 s each on 16 vCPUs (AMD EPYC).", "Of these, the runs added for the analysis of the shells (methods run: r²SCAN+U) used 9.1 vCPU-minutes.", "Of these, the runs added for the analysis of the band edges (methods run: r²SCAN+U) used 9.3 vCPU-minutes.", "A calculation may also rest on runs that weren't added for it."]}}